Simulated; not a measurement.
{"material": "amorphous Sc₀.₆Ga₀.₄O₁.₅ on monolayer WSe₂", "family": "amorphous insulators on monolayer channels", "design": {"channel": "WSe2", "host": "Sc", "guest": "Ga", "share": 0.4, "nitrogen": 0}, "what": "one periodic stack of amorphous Sc₀.₆Ga₀.₄O₁.₅ and monolayer WSe₂, with two interfaces", "formula": "Ga21Sc31W12H8O82Se24", "method": "A stack is periodic, with one perfect trigonal prismatic sheet of 12 formula units between the two faces of a film of the insulator. The film was melted and quenched alone by the learned potential PET-MAD, with every mass set to 25 u, and four hydrogens on each face, which extra anions balance (two H₂O in an oxide). Restraints kept it within 21 Å, the anions apart, and each hydrogen on an anion near its face. That potential, with D3's dispersion, laid the sheet on the film and set the stack's height. Then r²SCAN+rVV10 relaxed its atoms for up to about eight steps at Γ, and r²SCAN at one other k-point lined up the sheet and the film's middle by the potentials at their atoms. The insulator's edges are medians over 6 cells of the glass alone, which PET-MAD quenched and r²SCAN relaxed. They are from PBE0 with 1/ε∞ of exact exchange, in one snapshot of PET-MAD's zero-point and 300 K vibrations. The sheet is cut from the 2H crystal, as r²SCAN+rVV10 relaxes that. Its edges are the free sheet's in HSE06, each moved as spin–orbit coupling moves r²SCAN's. The code is our DFT code, but for the crystal, the spin–orbit shifts and the glass's ε∞, which are VASP's.", "check_against_measurements": {"summary": "This method failed its check, against 20 barriers for holes by photoemission on MoS₂ and WS₂ of one or more layers. A change of insulator was 1.31 eV off (root mean square), where 0.5 was allowed and predicting no change gives 1.28. The values were 1.0 eV off, and the worst, one each of TiO₂ and ZnO, 2.5 eV. Three changes of channel on silica were 0.95 eV off, against 0.57. Six conduction edges by internal photoemission were from 0.4 eV too low to 1.4 eV too high. These figures are from before hydrogen was tethered to the anions in the melt. The channel's gap, which the barrier for electrons subtracts, is unchecked, as are the density, the permittivity and the bonds.", "properties": {}}, "caveats": ["The barriers rest on the dipoles of the film's faces, which the potential and the assumed amount of hydrogen set, and the standard errors leave that out. The potential feels no long-range field, and nothing keeps a film unpolarised. So a stack's barriers are for the film's middle, between faces whose own can differ by 2 eV. An insulator that is grown on a sheet may meet it quite differently, and its screening of the sheet's gap isn't included.", "A stack has a gap if r²SCAN gives it over 0.3 eV at its one k-point. The others are averaged in, and the mean is unsound if they are the majority.", "By our own rule, a cell is partly crystallised if its cations' strongest Bragg peak is over half a perfect crystal's. Glassy ones have 0.15 to 0.4 of it, and some lie between.", "The hybrid's gaps of these glasses can miss those of real films by about 2 eV either way. Silica's is 9.9 eV against a measured 8.9 (Afanas'ev and Stesmans, 2000).", "The quick quench leaves defects in some films, such as molecules of water, or silicon with under four anions."], "this_stack": {"electron_barrier_ev": 0.858, "hole_barrier_ev": 2.8, "r2scan_gap_at_one_k_point_ev": 2.227}, "mean_of_all_stacks": {"electron_barrier_ev": 1.123, "hole_barrier_ev": 2.538, "percent_with_a_gap": 100.0}, "partly_crystallised": false, "strongest_bragg_peak_of_the_cations": 0.25, "closest_pair_across_without_hydrogen": {"atoms": "Se–Ga", "angstrom": 2.86}, "hydrogens_on_no_anion": 0, "oxygens_with_two_or_more_hydrogens": 0, "quench_ps": 14.4, "structure_from_learned_potential": {"lattice_angstrom": [[11.424, 0.0, 0.0], [-5.712, 9.894, 0.0], [0.0, 0.0, 24.506]], "sites_fractional": [["W", 0.1744, 0.6715, 0.0612], ["Se", 0.8419, 0.3384, 0.9933], ["Se", 0.841, 0.3389, 0.1294], ["W", 0.342, 0.0053, 0.0617], ["Se", 0.0082, 0.6717, 0.9926], ["Se", 0.0079, 0.6721, 0.1287], ["W", 0.1752, 0.1719, 0.0618], ["Se", 0.8425, 0.8385, 0.9927], ["Se", 0.8441, 0.84, 0.1285], ["W", 0.3386, 0.5026, 0.0628], ["Se", 0.0098, 0.1729, 0.9932], ["Se", 0.0078, 0.171, 0.1295], ["W", 0.5077, 0.8397, 0.0608], ["Se", 0.1737, 0.5034, 0.9945], ["Se", 0.173, 0.505, 0.13], ["W", 0.5083, 0.3383, 0.0621], ["Se", 0.1764, 0.0063, 0.9934], ["Se", 0.1744, 0.0045, 0.1294], ["W", 0.6783, 0.673, 0.0613], ["Se", 0.3419, 0.339, 0.9942], ["Se", 0.3413, 0.338, 0.1304], ["W", 0.8438, 0.0054, 0.0605], ["Se", 0.507, 0.669, 0.9958], ["Se", 0.5099, 0.6736, 0.1278], ["W", 0.6751, 0.173, 0.0611], ["Se", 0.3412, 0.8389, 0.9936], ["Se", 0.3412, 0.8376, 0.1291], ["W", 0.8412, 0.5049, 0.0611], ["Se", 0.5081, 0.1721, 0.9937], ["Se", 0.5088, 0.1716, 0.1297], ["W", 0.0089, 0.8393, 0.0606], ["Se", 0.6741, 0.5045, 0.9935], ["Se", 0.6758, 0.5065, 0.1295], ["W", 0.0074, 0.3377, 0.0619], ["Se", 0.6752, 0.0054, 0.9931], ["Se", 0.6769, 0.0062, 0.1275], ["O", 0.5168, 0.4403, 0.4155], ["O", 0.3832, 0.869, 0.6142], ["Sc", 0.1931, 0.1572, 0.516], ["O", 0.2392, 0.0928, 0.6981], ["Sc", 0.2073, 0.4443, 0.6179], ["O", 0.3806, 0.0748, 0.7951], ["Sc", 0.3667, 0.7357, 0.6692], ["Ga", 0.5202, 0.7548, 0.4942], ["O", 0.853, 0.8471, 0.3957], ["O", 0.8822, 0.1042, 0.8375], ["Sc", 0.8693, 0.0138, 0.5409], ["O", 0.4044, 0.5899, 0.6306], ["O", 0.6553, 0.0843, 0.7768], ["Sc", 0.7841, 0.8051, 0.304], ["Ga", 0.4148, 0.721, 0.3654], ["O", 0.6486, 0.279, 0.4823], ["O", 0.8313, 0.0231, 0.3141], ["O", 0.9077, 0.3482, 0.7263], ["O", 0.4711, 0.6104, 0.812], ["O", 0.1986, 0.4728, 0.4521], ["O", 0.263, 0.5568, 0.3482], ["O", 0.3138, 0.3204, 0.7796], ["O", 0.0983, 0.037, 0.8475], ["O", 0.8541, 0.7761, 0.8375], ["O", 0.7115, 0.1877, 0.2955], ["Sc", 0.993, 0.774, 0.6959], ["Ga", 0.3117, 0.9026, 0.4063], ["O", 0.423, 0.2776, 0.5169], ["Sc", 0.2971, 0.9848, 0.6519], ["Sc", 0.4729, 0.2413, 0.4429], ["O", 0.0837, 0.8899, 0.6303], ["O", 0.0838, 0.8841, 0.7704], ["O", 0.6872, 0.2446, 0.6312], ["O", 0.6977, 0.7512, 0.2342], ["O", 0.246, 0.3613, 0.5463], ["O", 0.1494, 0.4551, 0.7796], ["O", 0.9785, 0.4615, 0.4618], ["Sc", 0.3301, 0.4367, 0.4088], ["O", 0.5736, 0.0632, 0.5505], ["O", 0.0701, 0.1091, 0.352], ["Sc", 0.2275, 0.1151, 0.7801], ["Ga", 0.7489, 0.8666, 0.6583], ["Sc", 0.5978, 0.0311, 0.6292], ["O", 0.6487, 0.793, 0.8953], ["Sc", 0.5323, 0.3918, 0.3348], ["O", 0.4643, 0.0239, 0.698], ["Sc", 0.5817, 0.2715, 0.5668], ["O", 0.2697, 0.2361, 0.4351], ["Sc", 0.0769, 0.0851, 0.6634], ["O", 0.6867, 0.6017, 0.3404], ["Sc", 0.8958, 0.0426, 0.4052], ["O", 0.0556, 0.098, 0.5806], ["Ga", 0.2675, 0.4585, 0.2846], ["O", 0.8007, 0.4899, 0.5511], ["O", 0.5464, 0.6154, 0.5203], ["O", 0.7342, 0.3819, 0.3785], ["O", 0.9217, 0.546, 0.6581], ["O", 0.1592, 0.6982, 0.8085], ["O", 0.1744, 0.9405, 0.3853], ["O", 0.5697, 0.52, 0.7154], ["Ga", 0.744, 0.4597, 0.7943], ["O", 0.5411, 0.9041, 0.245], ["Sc", 0.6585, 0.649, 0.4163], ["Sc", 0.7339, 0.6349, 0.5502], ["O", 0.8835, 0.831, 0.542], ["Ga", 0.2317, 0.1277, 0.3731], ["Sc", 0.843, 0.5586, 0.321], ["O", 0.7588, 0.6126, 0.4696], ["O", 0.7177, 0.0895, 0.3975], ["O", 0.1612, 0.2987, 0.67], ["Ga", 0.1655, 0.322, 0.7446], ["O", 0.0813, 0.7051, 0.547], ["Ga", 0.9968, 0.1943, 0.3104], ["O", 0.7105, 0.8531, 0.7826], ["Sc", 0.0609, 0.5483, 0.732], ["Ga", 0.5346, 0.7331, 0.2465], ["Sc", 0.9188, 0.9606, 0.7932], ["O", 0.0526, 0.1355, 0.7518], ["O", 0.5542, 0.4462, 0.5944], ["O", 0.4151, 0.1921, 0.3598], ["Sc", 0.0331, 0.3272, 0.4971], ["Sc", 0.9976, 0.7357, 0.824], ["O", 0.7688, 0.0026, 0.6115], ["Sc", 0.8079, 0.4714, 0.4595], ["Sc", 0.6282, 0.987, 0.3216], ["O", 0.6521, 0.3287, 0.7386], ["Sc", 0.3035, 0.6263, 0.8175], ["O", 0.3734, 0.7684, 0.5133], ["O", 0.9858, 0.4995, 0.3094], ["O", 0.4043, 0.7918, 0.7627], ["O", 0.6709, 0.4048, 0.2722], ["O", 0.0745, 0.4659, 0.5631], ["O", 0.9665, 0.2872, 0.3707], ["Sc", 0.8426, 0.2429, 0.7979], ["O", 0.5892, 0.8651, 0.6832], ["O", 0.9045, 0.6057, 0.7617], ["Sc", 0.6676, 0.0977, 0.4796], ["O", 0.9501, 0.6293, 0.3932], ["O", 0.9035, 0.9044, 0.699], ["O", 0.3715, 0.5879, 0.2372], ["Ga", 0.4303, 0.4357, 0.5416], ["O", 0.9375, 0.764, 0.3041], ["O", 0.4267, 0.0307, 0.4561], ["Ga", 0.9651, 0.5411, 0.5839], ["O", 0.0119, 0.1174, 0.4729], ["Sc", 0.1823, 0.6307, 0.4971], ["Ga", 0.5373, 0.1456, 0.7538], ["O", 0.1855, 0.5643, 0.6729], ["O", 0.5776, 0.7803, 0.3253], ["O", 0.0995, 0.3264, 0.2635], ["O", 0.6325, 0.515, 0.8239], ["Ga", 0.7926, 0.2621, 0.3636], ["O", 0.4775, 0.6631, 0.4241], ["O", 0.4315, 0.8889, 0.3586], ["O", 0.1982, 0.9796, 0.5175], ["Ga", 0.9932, 0.8063, 0.3774], ["Sc", 0.278, 0.8718, 0.768], ["O", 0.7078, 0.7057, 0.6269], ["O", 0.1845, 0.7845, 0.6996], ["O", 0.2124, 0.7177, 0.422], ["O", 0.3263, 0.666, 0.8944], ["O", 0.4011, 0.1087, 0.5932], ["Ga", 0.0513, 0.8548, 0.5558], ["Sc", 0.0816, 0.5276, 0.3873], ["O", 0.683, 0.9131, 0.4871], ["O", 0.8095, 0.3711, 0.8349], ["Ga", 0.7856, 0.3677, 0.6825], ["Ga", 0.5446, 0.5589, 0.6489], ["Ga", 0.5927, 0.9025, 0.7582], ["O", 0.357, 0.3927, 0.3277], ["Ga", 0.4816, 0.4716, 0.7785], ["Ga", 0.6636, 0.7068, 0.8344], ["O", 0.8472, 0.1829, 0.5137], ["Sc", 0.3718, 0.9553, 0.5373], ["H", 0.0063, 0.4497, 0.2826], ["H", 0.6622, 0.4287, 0.2351], ["H", 0.5655, 0.9517, 0.2105], ["H", 0.6847, 0.2485, 0.2785], ["H", 0.8156, 0.0508, 0.865], ["H", 0.3766, 0.6327, 0.9142], ["H", 0.094, 0.0921, 0.8763], ["H", 0.5615, 0.787, 0.8938]]}, "structure_after_r2scan": {"lattice_angstrom": [[11.424, 0.0, 0.0], [-5.712, 9.894, 0.0], [0.0, 0.0, 24.506]], "sites_fractional": [["W", 0.1786, 0.7136, 0.0614], ["Se", 0.8454, 0.3809, 0.9927], ["Se", 0.8437, 0.3808, 0.1298], ["W", 0.3446, 0.047, 0.0612], ["Se", 0.0119, 0.7139, 0.9928], ["Se", 0.011, 0.714, 0.1289], ["W", 0.1787, 0.2143, 0.0615], ["Se", 0.8457, 0.8801, 0.992], ["Se", 0.847, 0.8821, 0.1295], ["W", 0.3414, 0.5447, 0.0628], ["Se", 0.0122, 0.2147, 0.9931], ["Se", 0.0106, 0.2124, 0.1294], ["W", 0.5105, 0.8826, 0.0611], ["Se", 0.176, 0.5451, 0.9941], ["Se", 0.1761, 0.5466, 0.1308], ["W", 0.5114, 0.3816, 0.0613], ["Se", 0.1788, 0.0484, 0.993], ["Se", 0.1781, 0.0472, 0.1295], ["W", 0.682, 0.7153, 0.0615], ["Se", 0.3444, 0.3816, 0.9934], ["Se", 0.3444, 0.3795, 0.1304], ["W", 0.8456, 0.0461, 0.0604], ["Se", 0.5107, 0.7121, 0.9962], ["Se", 0.5128, 0.7154, 0.128], ["W", 0.6787, 0.2154, 0.0607], ["Se", 0.344, 0.8807, 0.9927], ["Se", 0.344, 0.8808, 0.1297], ["W", 0.844, 0.5464, 0.0609], ["Se", 0.5111, 0.2147, 0.9929], ["Se", 0.5118, 0.2145, 0.1292], ["W", 0.0116, 0.8818, 0.0609], ["Se", 0.6781, 0.5478, 0.9927], ["Se", 0.6788, 0.5475, 0.1296], ["W", 0.0102, 0.3802, 0.062], ["Se", 0.678, 0.0474, 0.9925], ["Se", 0.6802, 0.0496, 0.128], ["O", 0.516, 0.4296, 0.4148], ["O", 0.3813, 0.8593, 0.6133], ["Sc", 0.1919, 0.1463, 0.5161], ["O", 0.2375, 0.0822, 0.6982], ["Sc", 0.2043, 0.4315, 0.6187], ["O", 0.3788, 0.0616, 0.794], ["Sc", 0.3616, 0.7246, 0.6688], ["Ga", 0.5193, 0.7436, 0.4938], ["O", 0.8529, 0.8369, 0.3962], ["O", 0.8754, 0.0855, 0.8368], ["Sc", 0.8682, 0.0026, 0.5414], ["O", 0.4011, 0.5781, 0.6306], ["O", 0.6536, 0.0719, 0.7757], ["Sc", 0.7856, 0.7964, 0.3037], ["Ga", 0.418, 0.7113, 0.3642], ["O", 0.648, 0.2688, 0.4828], ["O", 0.8321, 0.0137, 0.3145], ["O", 0.906, 0.335, 0.7269], ["O", 0.4677, 0.5966, 0.8141], ["O", 0.1988, 0.4625, 0.4522], ["O", 0.2633, 0.5492, 0.3479], ["O", 0.3098, 0.3054, 0.7819], ["O", 0.0928, 0.0105, 0.8469], ["O", 0.8509, 0.7621, 0.8349], ["O", 0.7121, 0.1791, 0.2962], ["Sc", 0.9937, 0.7613, 0.6957], ["Ga", 0.312, 0.8917, 0.4064], ["O", 0.4225, 0.2677, 0.5164], ["Sc", 0.2962, 0.9756, 0.6517], ["Sc", 0.4736, 0.2322, 0.4425], ["O", 0.0838, 0.879, 0.6298], ["O", 0.0841, 0.8709, 0.7679], ["O", 0.6868, 0.2332, 0.6315], ["O", 0.701, 0.7413, 0.2339], ["O", 0.2447, 0.3499, 0.5465], ["O", 0.1489, 0.4429, 0.7803], ["O", 0.979, 0.4507, 0.4614], ["Sc", 0.3296, 0.425, 0.4089], ["O", 0.5719, 0.0533, 0.5506], ["O", 0.0701, 0.0991, 0.3525], ["Sc", 0.2245, 0.1003, 0.7804], ["Ga", 0.7465, 0.8544, 0.6592], ["Sc", 0.5967, 0.0198, 0.629], ["O", 0.6559, 0.7927, 0.8922], ["Sc", 0.5305, 0.3816, 0.334], ["O", 0.4636, 0.013, 0.6974], ["Sc", 0.5799, 0.2597, 0.5668], ["O", 0.2686, 0.2255, 0.4351], ["Sc", 0.0745, 0.0739, 0.6638], ["O", 0.6862, 0.5907, 0.3404], ["Sc", 0.8958, 0.0331, 0.4053], ["O", 0.0545, 0.0886, 0.5806], ["Ga", 0.2684, 0.4514, 0.2844], ["O", 0.8009, 0.4801, 0.5514], ["O", 0.5444, 0.6041, 0.5202], ["O", 0.7342, 0.3712, 0.3798], ["O", 0.9206, 0.5349, 0.6582], ["O", 0.1555, 0.6837, 0.8064], ["O", 0.1741, 0.93, 0.3858], ["O", 0.5555, 0.4984, 0.7152], ["Ga", 0.7444, 0.4492, 0.7947], ["O", 0.547, 0.8969, 0.2444], ["Sc", 0.6579, 0.6385, 0.416], ["Sc", 0.7319, 0.6231, 0.5507], ["O", 0.882, 0.8192, 0.5427], ["Ga", 0.2308, 0.1162, 0.3734], ["Sc", 0.842, 0.5484, 0.3212], ["O", 0.7553, 0.6, 0.4703], ["O", 0.7174, 0.0787, 0.398], ["O", 0.1598, 0.2866, 0.6712], ["Ga", 0.1646, 0.3094, 0.7458], ["O", 0.0797, 0.6929, 0.5468], ["Ga", 0.9977, 0.1851, 0.3109], ["O", 0.7058, 0.8365, 0.7788], ["Sc", 0.0599, 0.5357, 0.7339], ["Ga", 0.5383, 0.7256, 0.2443], ["Sc", 0.9133, 0.9463, 0.7922], ["O", 0.0506, 0.1224, 0.7524], ["O", 0.5531, 0.4357, 0.5944], ["O", 0.4138, 0.1824, 0.3598], ["Sc", 0.0327, 0.3158, 0.497], ["Sc", 0.9995, 0.7288, 0.824], ["O", 0.7689, 0.9917, 0.6122], ["Sc", 0.8084, 0.4614, 0.4603], ["Sc", 0.6295, 0.9779, 0.3214], ["O", 0.6529, 0.3175, 0.739], ["Sc", 0.3032, 0.6177, 0.8186], ["O", 0.3735, 0.7589, 0.5128], ["O", 0.9841, 0.4872, 0.3106], ["O", 0.4014, 0.7769, 0.7614], ["O", 0.671, 0.3932, 0.2732], ["O", 0.0728, 0.4541, 0.5631], ["O", 0.9663, 0.275, 0.372], ["Sc", 0.8402, 0.2294, 0.7986], ["O", 0.5856, 0.8535, 0.6821], ["O", 0.905, 0.595, 0.762], ["Sc", 0.6667, 0.0871, 0.4798], ["O", 0.9477, 0.6185, 0.394], ["O", 0.9028, 0.8926, 0.6987], ["O", 0.3756, 0.5789, 0.2372], ["Ga", 0.4289, 0.4248, 0.5417], ["O", 0.9381, 0.7533, 0.3051], ["O", 0.4264, 0.0208, 0.456], ["Ga", 0.9647, 0.53, 0.5842], ["O", 0.011, 0.1068, 0.4732], ["Sc", 0.1821, 0.6185, 0.4971], ["Ga", 0.5361, 0.1346, 0.7532], ["O", 0.1821, 0.5513, 0.6733], ["O", 0.5809, 0.7724, 0.3248], ["O", 0.0989, 0.3199, 0.265], ["O", 0.6308, 0.5027, 0.8234], ["Ga", 0.7931, 0.2522, 0.3642], ["O", 0.4779, 0.6529, 0.4236], ["O", 0.4325, 0.8784, 0.3591], ["O", 0.1963, 0.9683, 0.5176], ["Ga", 0.993, 0.7957, 0.3782], ["Sc", 0.2772, 0.8595, 0.7674], ["O", 0.7049, 0.6931, 0.6279], ["O", 0.1872, 0.7746, 0.6982], ["O", 0.2103, 0.7078, 0.4229], ["O", 0.3377, 0.6936, 0.891], ["O", 0.4, 0.0994, 0.5929], ["Ga", 0.0499, 0.8424, 0.5555], ["Sc", 0.0821, 0.519, 0.3872], ["O", 0.6824, 0.9022, 0.4877], ["O", 0.81, 0.36, 0.8347], ["Ga", 0.7855, 0.3564, 0.6829], ["Ga", 0.5409, 0.5466, 0.649], ["Ga", 0.5892, 0.89, 0.7573], ["O", 0.3556, 0.383, 0.3279], ["Ga", 0.477, 0.4573, 0.7803], ["Ga", 0.6613, 0.6951, 0.8335], ["O", 0.8463, 0.1729, 0.514], ["Sc", 0.3701, 0.9442, 0.5371], ["H", 0.0061, 0.4382, 0.2839], ["H", 0.6622, 0.4154, 0.2359], ["H", 0.5679, 0.9474, 0.2107], ["H", 0.686, 0.2401, 0.2789], ["H", 0.8086, 0.0299, 0.864], ["H", 0.3814, 0.6663, 0.9176], ["H", 0.0917, 0.0586, 0.8789], ["H", 0.5689, 0.7876, 0.8919]]}, "definitions": "The barrier for holes is the channel's valence edge less the insulator's, and that for electrons is the insulator's conduction edge less the channel's. By our own rule, the glass's valence edge passes over one filled level for every 20 anions, which in oxides usually puts it 0.2 to 0.7 eV under the highest, and with nitrogen can put it further. Its conduction edge passes over up to as many empty levels that are spread over fewer than ten atoms.", "run_times": ["r²SCAN and HSE06 on the channel in our DFT code, 2 runs (3 to 12 atoms): 24 to 45 s each on 16 vCPUs (AMD EPYC, Intel Xeon).", "melt, quench and vibrations of the glass with PET-MAD, 6 runs (115 atoms): 1,354 to 2,599 s each on 4 vCPUs (AMD EPYC, Intel Xeon).", "r²SCAN relaxation of the glass in our DFT code, 6 runs (115 atoms): 100 to 635 s each on 16 vCPUs (AMD EPYC, Intel Xeon).", "levels of the glass in our DFT code, once with HSE06 and twice with dielectric-dependent PBE0, 6 runs (115 atoms): 388 to 642 s each on 16 vCPUs (AMD EPYC).", "melt and quench of the film with PET-MAD, 16 runs (142 atoms): 1,538 to 1,865 s each on 4 vCPUs (AMD EPYC, Intel Xeon).", "relaxation of the sheet on the film with PET-MAD and D3, 16 runs (178 atoms): 248 to 851 s each on 4 vCPUs (AMD EPYC, Intel Xeon).", "r²SCAN+rVV10 relaxation of the stack in our DFT code, 16 runs (178 atoms): 82 to 169 s each on 16 vCPUs (AMD EPYC, Intel Xeon)."]}